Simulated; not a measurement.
{"formula": "Rh6Al2B", "space_group": "Fm-3m", "property": "electric field gradients and quadrupole couplings", "method": {"name": "r²SCAN", "program": "dft", "known_error": "In our tests on 74 crystals, 83 quadrupole couplings of various elements lay typically 10% from the measured ones, and within 25% four times in five, though small ones can be far off."}, "notes": ["The gradients are for atoms at rest. Vzz is the tensor's principal value of largest size."], "structure": {"cell": {"a": 7.804}, "sites": [["Rh", "24e", 0.258, 0, 0], ["Al", "8c", 0.25, 0.25, 0.25], ["B", "4a", 0, 0, 0]], "relaxed_in": "r²SCAN", "starting_structure": "a calculated one from the Alexandria database"}, "values": {"sites": {"Rh": {"Vzz_1e21_V_per_m2": -4.34, "asymmetry": 0.0, "Vzz_axis": "along ⟨100⟩ (towards a neighbouring B)"}, "Al": {"Vzz_1e21_V_per_m2": 0.0}, "B": {"Vzz_1e21_V_per_m2": 0.0}}}, "ground_state": {"method": "r²SCAN", "program": "dft", "energy_above_hull_meV_per_atom": 68, "magnetic_order": "none"}, "notes_on_the_results": {"notes": ["Among the atoms of Rh, Vzz lies along 3 different directions.", "By Löwdin's projections, Rh's d orbitals hold 8.24 electrons, and dxy + dx²−y² − (dxz + dyz)/2 − dz² is +0.20, with z along the axis of Vzz. These counts move charge from anions to cations, so they compare only between sites with like neighbours, and to about 0.03 electron. A positive imbalance makes Vzz more positive, but uneven p orbitals, which aren't counted, often outweigh it."]}, "run_times": {"this_property": ["r²SCAN single point with electric field gradients, 2 runs (9 atoms): 12 s (12×12×12 k-mesh) and 19 s (15×15×15 k-mesh) on 4 vCPUs.", "r²SCAN single point (9 atoms, 9×9×9 k-mesh): 11 s on 4 vCPUs (AMD EPYC).", "Together these used 2.8 vCPU-minutes."]}}